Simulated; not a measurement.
{"formula": "C3H7ClN8", "space_group": "P-1", "property": "spin–orbit splittings at the band edges", "method": {"name": "r²SCAN with spin–orbit coupling", "program": "dft", "known_error": "In our tests on 11 semiconductors with no atom heavier than tellurium, r²SCAN's split-off energies were typically 5% under the measured ones (in Carrier and Wei, arXiv:cond-mat/0403409), while its gaps are usually too narrow, and its spin splittings have had only one test against measurement (Sakano et al., arXiv:1205.3005)."}, "notes": ["The bands, and so the gap, were made self-consistent with spin–orbit coupling, with no atom moved.", "The crystal has an inversion, which with time reversal keeps every level twofold, so no band's spins are split.", "Coordinates of k are in the reciprocal axes of the conventional cell.", "The remaining notes are on the crystal's structure and ground state.", "In a crystal of molecules, the gap in r²SCAN+rVV10 was typically 35 to 45% narrower than by G₀W₀ in our tests."], "structure": {"cell": {"a": 6.839, "b": 6.691, "c": 8.232, "alpha": 86.38, "beta": 78.51, "gamma": 74.1}, "sites": [["C", "2i", 0.0116, 0.1777, 0.1869], ["C", "2i", 0.2522, 0.685, 0.1371], ["C", "2i", 0.288, 0.7986, 0.8817], ["H", "2i", 0.0268, 0.604, 0.3046], ["H", "2i", 0.1276, 0.0678, 0.3931], ["H", "2i", 0.2614, 0.5641, 0.3705], ["H", "2i", 0.2959, 0.0516, 0.6021], ["H", "2i", 0.293, 0.1609, 0.2297], ["H", "2i", 0.3763, 0.8005, 0.5423], ["H", "2i", 0.4452, 0.3038, 0.8502], ["N", "2i", 0.0377, 0.2472, 0.0313], ["N", "2i", 0.1503, 0.1451, 0.284], ["N", "2i", 0.1548, 0.737, 0.0067], ["N", "2i", 0.1708, 0.6282, 0.2866], ["N", "2i", 0.1815, 0.8583, 0.7565], ["N", "2i", 0.2528, 0.9171, 0.5961], ["N", "2i", 0.4412, 0.7148, 0.081], ["N", "2i", 0.4672, 0.7887, 0.918], ["Cl", "2i", 0.3155, 0.3778, 0.6256]], "relaxed_in": "r²SCAN+rVV10", "starting_structure": "a calculated one from the Materials Cloud three-dimensional crystals database, as copied in the data set Massive Atomic Diversity"}, "values": {"r²SCAN_gap_without_the_coupling_eV": 4.35, "r²SCAN_gap_with_the_coupling_eV": 4.35, "valence_top_at": "zone-boundary point k = (0.5, 0, 0.5)", "conduction_bottom_at": "zone-boundary point k = (0.5, 0, 0.5)", "valence_spin_splitting_meV": 0, "valence_spin_splitting_coefficient_α_eV_Å": 0, "conduction_spin_splitting_meV": 0, "conduction_spin_splitting_coefficient_α_eV_Å": 0}, "ground_state": {"method": "r²SCAN+rVV10", "program": "dft", "energy_above_hull_meV_per_atom": 230, "magnetic_order": "none"}, "notes_on_the_results": {"notes": ["Without the coupling, neither edge is a threefold level that lies clear of the other bands, so no split-off energy is given."]}, "run_times": {"this_property": ["r²SCAN single point, 2 runs (38 atoms): 4 s (36 k-points) and 20 s (120 k-points) on 16 vCPUs.", "r²SCAN single point with band energies, 2 runs (38 atoms, 36 k-points): 13 s (bands at 22 k-points) and 23 s (bands at 105 k-points) on 16 vCPUs (Intel Xeon).", "r²SCAN+SOC single point with band energies (38 atoms, 36 k-points, with a search for the band edges over many further k-points): 40 s on 16 vCPUs (AMD EPYC).", "Together these used 27 vCPU-minutes."]}}